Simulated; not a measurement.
{"formula": "CaHBr", "space_group": "P4/nmm", "property": "lattice thermal conductivity", "of": {"temperature_K": 300}, "method": {"name": "the phonons' Boltzmann equation with three-phonon, four-phonon and isotope scattering, and wave-like tunnelling between branches, on forces from r²SCAN+rVV10", "program": "The DFT code, phono3py 4.13 and FourPhonon 1.3, with our own scripts for the force constants", "known_error": "In our test of r²SCAN+rVV10 near 300 K on 14 crystals of layers or chains, and none of molecules, it was typically a factor of 1.4 from the measured value, and mostly too high. None of those was a metal or a magnet, or held hydrogen."}, "notes": ["The conductivity is a mean over directions, for the perfect lattice as it is at 0 K, whether or not that survives to this temperature.", "The force constants were fitted to the forces in 108 randomly displaced supercells, with Born charges found by perturbation theory with r²SCAN.", "Across weak bonds the value is the least sure: in three layered crystals, other random supercells moved it by 11 to 24%, and the ratio of the best direction to the worst by up to 37%.", "The strongest bonds set the cubic forces' share, which says little of a loosely held atom.", "The carriers' medians are weighted by the heat that each mode carries, and that of the free path needn't be the product of the other two. These medians follow whichever modes still carry the heat, so more scattering can raise them.", "The carriers' speed along a direction is only its part that way, and the figures that name no direction are of the mean.", "Branches are counted from the lowest at each wavevector.", "The phonons' mesh has 2,023 wavevectors, and a listed mode's share of the heat is that of all its equivalent wavevectors together. The modes nearest Γ also stand for the longer waves that the mesh misses, so their shares, and those of the lowest frequencies, depend on the mesh.", "Tunnelling between branches is in the conductivity, and is left out of the shares of the heat and of the medians.", "Hydrogen's zero-point motion is large, and its effect on the force constants is left out. In our test, r²SCAN gave LiH 1.5 times its measured conductivity, and NaH 3 times a pressed pellet's.", "Wavevectors q are in the reciprocal axes of the conventional cell.", "The remaining notes are on the crystal's structure and ground state.", "The gap in r²SCAN+rVV10 is typically 20 to 30% too narrow, by our tests."], "values": {"conductivity_W_per_m_K": 4.2, "conductivity_by_axis_W_per_m_K": {"a": 5.4, "b": 5.4, "c": 1.8}, "isotopically_pure_conductivity_W_per_m_K": 4.2, "conductivity_in_100_nm_grains_W_per_m_K": 3.2, "conductivity_by_axis_within_one_100_nm_grain_W_per_m_K": {"a": 4.0, "b": 4.0, "c": 1.5}, "frequency_below_which_heat_is_carried_in_100_nm_grains_cm-1": {"50%": 76, "90%": 175}, "percent_of_heat_by_the_lowest_three_branches_in_100_nm_grains": 63, "lattice_thermal_diffusivity_mm2_per_s": 2.7, "isochoric_heat_capacity_MJ_per_m3_K": 1.54, "heat_carriers": {"median_free_path_nm": 17, "median_speed_km_per_s": 2.5, "median_lifetime_ps": 6.6, "percent_of_heat_capacity_that_carries_half_the_heat": 3.3}, "heat_carriers_along_the_best_direction": {"median_speed_km_per_s": 2.0, "median_lifetime_ps": 6.6, "percent_of_heat_capacity_that_carries_half_the_heat": 1.9}, "heat_carriers_along_the_worst_direction": {"median_speed_km_per_s": 1.1, "median_lifetime_ps": 6.3, "percent_of_heat_capacity_that_carries_half_the_heat": 2.9}, "frequency_below_which_heat_is_carried_cm-1": {"50%": 63, "90%": 157}, "percent_of_heat_by_frequency_cm-1": {"0 to 20": 6, "20 to 40": 22, "40 to 60": 20, "60 to 80": 15, "80 to 100": 14, "100 to 120": 11, "120 to 140": 1, "140 to 160": 2, "160 to 180": 3, "180 to 200": 2, "over 200": 5}, "percent_of_heat_by_branch": {"1": 25, "2": 20, "3": 25, "4": 4, "5": 9, "6": 6, "7 to 18": 11}, "modes_that_carry_the_most_heat": [{"branch": 3, "at": "q = (1/17, 0, 0)", "equivalent_wavevectors": 4, "frequency_cm-1": 26, "speed_km_per_s": 5.0, "lifetime_ps": 85, "percent_of_heat": 6.3}, {"branch": 2, "at": "q = (1/17, 0, 0)", "equivalent_wavevectors": 4, "frequency_cm-1": 15, "speed_km_per_s": 2.9, "lifetime_ps": 87, "percent_of_heat": 2.2}, {"branch": 2, "at": "q = (1/17, 1/17, 0)", "equivalent_wavevectors": 4, "frequency_cm-1": 23, "speed_km_per_s": 3.2, "lifetime_ps": 78, "percent_of_heat": 2.1}, {"branch": 3, "at": "q = (1/17, 0, 1/7)", "equivalent_wavevectors": 8, "frequency_cm-1": 33, "speed_km_per_s": 4.5, "lifetime_ps": 17, "percent_of_heat": 2.0}, {"branch": 3, "at": "q = (2/17, 0, 0)", "equivalent_wavevectors": 4, "frequency_cm-1": 51, "speed_km_per_s": 4.6, "lifetime_ps": 25, "percent_of_heat": 1.2}, {"branch": 3, "at": "q = (1/17, 1/17, 0)", "equivalent_wavevectors": 4, "frequency_cm-1": 35, "speed_km_per_s": 4.7, "lifetime_ps": 20, "percent_of_heat": 1.2}, {"branch": 3, "at": "q = (1/17, 1/17, 1/7)", "equivalent_wavevectors": 8, "frequency_cm-1": 41, "speed_km_per_s": 4.3, "lifetime_ps": 12, "percent_of_heat": 1.1}, {"branch": 3, "at": "q = (2/17, 0, 1/7)", "equivalent_wavevectors": 8, "frequency_cm-1": 55, "speed_km_per_s": 4.3, "lifetime_ps": 13, "percent_of_heat": 1.1}], "heat_capacity_weighted_anharmonic_linewidth_percent_of_frequency": 2.4, "cubic_forces_at_classical_thermal_displacements_percent_of_harmonic": 19, "four_phonon_percent_of_heat_carrying_phonons_scattering": 7, "tunnelling_percent_of_conductivity": 3}, "structure": {"origin_choice": 2, "cell": {"a": 3.834, "c": 7.868}, "sites": [["Ca", "2c", 0.25, 0.25, 0.1638], ["H", "2a", 0.75, 0.25, 0], ["Br", "2c", 0.25, 0.25, 0.6699]], "relaxed_in": "r²SCAN+rVV10", "starting_structure": "a measured one from the Crystallography Open Database"}, "ground_state": {"method": "r²SCAN+rVV10", "program": "dft", "energy_above_hull_meV_per_atom": 0, "magnetic_order": "none"}, "notes_on_the_results": {"notes": ["The conductivity would be 8% higher without four-phonon scattering, and 5% lower in the relaxation-time approximation.", "Our own correction for the longest sound waves, which phono3py's mesh samples poorly, gives 8% of the conductivity.", "The grains' walls are taken to scatter every phonon. The conductivity in grains includes 0.12 W/(m K) of tunnelling, which was calculated again with the walls' scattering added to the modes' widths. The values by axis within one grain include tunnelling.", "By the fitted force constants, the lowest optical mode at Γ is 85 cm⁻¹, moving the atoms mostly perpendicular to c, with 90% of its kinetic energy on Br; and the lowest mode of the waves that double the cell, at Z, is 41 cm⁻¹, moving the atoms mostly perpendicular to c, with 60% of its kinetic energy on Br and 39% on Ca. A mode can be low because its atoms are heavy, so these shares needn't show which atom is held most loosely.", "A separate calculation of its harmonic spectrum, by frozen waves, found no imaginary mode at its own wavevectors."]}, "run_times": {"this_property": ["Drawing of randomly displaced supercells: 1 s on 4 vCPUs (Intel Xeon).", "r²SCAN+rVV10 single point, 110 runs: from 8 s (18 atoms, 16 k-points) to 16 s (30 atoms, 2×2×2 k-mesh) on 4 vCPUs (AMD EPYC), summing to 21 min.", "r²SCAN+rVV10 single point, 2 runs (30 atoms, 12 k-points): 7 to 8 s each on 16 vCPUs (AMD EPYC).", "r²SCAN DFPT permittivity and Born charges with their ground state (6 atoms, 72 k-points, further k-points of its own for the field's response): 12 s on 4 vCPUs (AMD EPYC).", "phono3py and FourPhonon, phonon Boltzmann transport with three-phonon scattering and randomly sampled four-phonon processes, after a fit of force constants to given forces (6 atoms, 2,023 three-phonon q-points): 3.6 min on 16 vCPUs (AMD EPYC).", "Together these used 2.4 vCPU-hours."]}}